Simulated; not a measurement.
{"formula": "KPbCoBr5", "space_group": "C2/c", "property": "relaxed structure and formation energy", "method": {"name": "r²SCAN+U+rVV10 (U = 2.3 eV on Co)", "program": "dft", "known_error": "On oxides and halides with a U in our tests, it missed measured formation enthalpies by 0.03 eV per atom and volumes by 2% on average. Its competing phases and elements may have used any of our builds. Put on one zero, their energies agreed within 0.13 meV per atom in nine of ten, but about one magnetic run in fifty ended in another state."}, "notes": ["A learned potential took the relaxation's first steps, and DFT finished it. No distortion of lower symmetry was looked for, except any that an order of spins or orbitals brings, so the crystal may be unstable against one.", "The values with spin–orbit coupling rest on a further run, with no atom moved and the spins started along c. All the others leave it out. In our tests on four compounds of Pb, formation energies lay 0.12 eV per atom below measured enthalpies on average without the coupling, and 0.03 below with it.", "The hull is built from a list of measured and predicted phases of these elements, in the same method. Most of those were relaxed by a learned potential and then loosely by DFT, which in a few left the potential's cell as it was.", "The energies of the metals with a U, and of O₂, F₂ and Cl₂, each have a shift that is fitted to measured formation enthalpies.", "A label such as Br1 counts that element's sites, in the structure's order.", "The formation energy is relative to bcc K, fcc Pb, Co's fitted energy and solid Br₂.", "Our list of phases has no other structure of this formula, so none was compared.", "In our tests on five chlorides and bromides, the gap in r²SCAN with a U was up to 1.5 eV too narrow.", "With spin–orbit coupling a gap in r²SCAN+U+rVV10 is usually too narrow, so it needn't be nearer the real one than the gap without.", "r²SCAN+U+rVV10 can choose the wrong magnetic order, or give one to a crystal that really has none."], "caution": "Some of these results are doubtful; see the notes after them.", "values": {"formation_energy_eV_per_atom": -1.1, "energy_above_hull_meV_per_atom": 58, "band_gap_eV": 2.65, "gap_is_direct": true, "least_direct_gap_eV": 2.65, "density_g_per_cm3": 4.22, "volume_Å3_per_atom": 34.69, "magnetic_order": "antiferromagnetic", "kind_of_order_is_decided_in_this_method": true, "net_moment_μB_per_formula_unit": 0.0, "formation_energy_with_spin_orbit_eV_per_atom": -1.063, "band_gap_with_spin_orbit_eV": 2.47, "dimensions_of_bonding": 3, "is_polar": false, "nearest_neighbours_Å": {"Co–Br": 2.41, "Pb–Br": 2.91, "K–Br": 3.18}, "neighbours": {"K": "9 Br (5 at 3.18 to 3.32 and 4 at 4.09 to 4.14 Å) and 1 Co at 4.06 Å", "Pb": "6 Br (2 at 2.91, 2 at 3.05 and 2 at 3.08 Å) [PbBr₆ octahedron, angles 81 to 99°]", "Co": "4 Br (2 at 2.41 and 2 at 2.44 Å) [CoBr₄ tetrahedron, angles 103 to 114°]", "Br1": "2 Pb at 2.91 Å and 1 K at 3.18 Å", "Br2": "1 Co at 2.41 Å, 1 Pb at 3.05 Å and 1 K at 3.27 Å", "Br3": "1 Co at 2.44 Å, 1 Pb at 3.08 Å and 2 K at 3.32 and 4.09 Å"}, "lowest_mixture_of_other_formulas": [{"formula": "KPb2Br5", "space_group": "P2_1/c", "share_of_atoms": 0.5, "formation_energy_eV_per_atom": -1.308, "structure_is_from": "the Materials Project"}, {"formula": "KCoBr3", "space_group": "Pnma", "share_of_atoms": 0.312, "formation_energy_eV_per_atom": -1.208, "structure_is_by_analogy": true}, {"formula": "CoBr2", "space_group": "P-3m1", "share_of_atoms": 0.188, "formation_energy_eV_per_atom": -0.679, "structure_is_from": "the Materials Project"}], "energy_above_that_mixture_meV_per_atom": 58}, "structure": {"cell": {"a": 9.384, "b": 12.608, "c": 10.227, "beta": 113.42}, "sites": [["K", "4e", 0, 0.3618, 0.25], ["Pb", "4a", 0, 0, 0], ["Co", "4e", 0, 0.6834, 0.25], ["Br", "4e", 0, 0.1098, 0.25], ["Br", "8f", 0.1362, 0.2108, 0.6399], ["Br", "8f", 0.1675, 0.4279, 0.9455]], "relaxed_in": "r²SCAN+U+rVV10 (U = 2.3 eV on Co)", "before_relaxation": {"source": "a calculated one from the Alexandria database", "space_group": "C2/c", "cell": {"a": 9.655, "b": 12.697, "c": 10.659, "beta": 114.15}, "sites": [["K", "4e", 0, 0.355, 0.25], ["Pb", "4a", 0, 0, 0], ["Co", "4e", 0, 0.6829, 0.25], ["Br", "4e", 0, 0.1015, 0.25], ["Br", "8f", 0.1281, 0.2123, 0.642], ["Br", "8f", 0.1675, 0.4295, 0.9313]]}}, "notes_on_the_results": {"notes": ["The lowest orders that were compared lie within 1 meV per magnetic atom of each other, so in this method the crystal would order only below about 10 K, if at all, unless other pairs of spins couple more strongly.", "Through its 6 Br, Pb shares corners with 2 Pb (Pb–Br–Pb 123°) and 4 Co. Through its 4 Br, Co shares corners with 4 Pb. That count leaves out K.", "Occupations of the d shells' natural orbitals, out of 1 for each spin, with U = 2.3 eV on Co: Co, majority 1.00 × 5 and minority 0.99 × 2, 0.12, 0.11, 0.10.", "The electrons with a U may settle in several states, and this is the lowest that a search found in this cell.", "The band gap is direct, at the zone-boundary point k = (0, 1, 0). The conduction bands are as low at a point near k = (0.16, 1, −0.22), to within 0.01 eV. Here k is in the reciprocal axes of the conventional cell."]}, "run_times": {"relaxation_and_ground_state": ["The learned potential PET-OMat, first guess at the structure, which DFT may not use (16 atoms): 8 s on 4 vCPUs (Intel Xeon).", "r²SCAN+U+rVV10 single point, 17 runs (spin-polarised): from 10 s (16 atoms, 3×3×3 k-mesh, light settings) to 51 s (16 atoms, 84 k-points) on 16 vCPUs (Intel Xeon), summing to 6.4 min.", "r²SCAN+U+rVV10 single point, 3 runs (16 atoms, light settings): from 23 s (3×3×3 k-mesh) to 48 s (12 k-points, spin-polarised) on 4 vCPUs (Intel Xeon), summing to 1.9 min.", "r²SCAN+U+rVV10 search for the lowest filling of the orbitals, 2 runs (16 atoms, 9 k-points, spin-polarised, light settings): 77 s to 2.2 min each on 4 vCPUs (Intel Xeon).", "r²SCAN+U+rVV10 relaxation (16 atoms, 3×3×3 k-mesh, spin-polarised, 7 steps): 31 s on 16 vCPUs (Intel Xeon).", "r²SCAN+U+rVV10 single point with band energies, 3 runs (16 atoms, spin-polarised): from 16 s (16 k-points, bands at 11 k-points) to 1.7 min (84 k-points, bands at 53 k-points) on 16 vCPUs (Intel Xeon), summing to 2.5 min.", "r²SCAN+U+rVV10+SOC single point with band energies, 2 runs (16 atoms, 16 k-points): 67 s (bands at 11 k-points) and 72 s (with a search for the band edges over many further k-points) on 16 vCPUs (Intel Xeon).", "Together these used 3.5 vCPU-hours."]}}